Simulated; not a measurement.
{"formula": "Y2MgPdO6", "space_group": "P2_1/c", "property": "electronic permittivity and Born charges", "method": {"name": "HSE06 perturbation theory, with the ions held, on the structure from r²SCAN", "program": "dft", "known_error": "In our tests of HSE06 on 19 crystals without moments, the electronic permittivity was typically 2% from the measured one, and at worst 35% too low."}, "notes": ["The indices and the reflectance, at normal incidence, hold well below the gap and above the vibrations, and the polarisability is by Clausius and Mossotti's relation. A single permittivity is a mean over directions, and the single index and the reflectance follow from the mean electronic permittivity. The principal indices are listed lowest first, and the birefringence is their spread.", "Tensors have x along a and y in the plane of a and b, and a Born tensor is that of the atom at its site's listed position, with a row for each direction of the field. An element's sites are numbered in the structure's order.", "The structure's stability wasn't tested in HSE06.", "The remaining notes are on the crystal's structure and ground state.", "In our tests on compounds of Rh, Ir, Pd, Pt or Au with oxygen or a halogen, the gap in r²SCAN was typically 30 to 50% narrower than HSE06's, which may itself be too wide."], "structure": {"cell": {"a": 5.297, "b": 5.638, "c": 9.262, "beta": 124.62}, "sites": [["Y", "4e", 0.2697, 0.0723, 0.7491], ["Mg", "2a", 0, 0, 0], ["Pd", "2d", 0.5, 0, 0.5], ["O", "4e", 0.1364, 0.044, 0.2532], ["O", "4e", 0.2502, 0.6927, 0.0576], ["O", "4e", 0.3743, 0.1991, 0.06]], "relaxed_in": "r²SCAN", "starting_structure": "a calculated one from the Alexandria database"}, "values": {"electronic_permittivity": 4.8, "refractive_index": 2.19, "principal_refractive_indices": [2.167, 2.191, 2.213], "birefringence": 0.047, "reflectance_below_the_gap": 0.139, "electronic_polarisability_Å3_per_formula_unit": 15.2, "electronic_permittivity_tensor": [[4.78, 0, -0.04], [0, 4.9, 0], [-0.04, 0, 4.71]], "born_charges_e": [{"site": "Y", "mean": 3.87, "tensor": [[3.97, -0.19, -0.35], [-0.35, 3.99, 0.15], [0.17, 0.62, 3.65]]}, {"site": "Mg", "mean": 2.56, "tensor": [[2.45, -0.39, 0.6], [0.43, 2.72, 0.05], [-0.53, 0.28, 2.5]]}, {"site": "Pd", "mean": 2.71, "tensor": [[2.68, -0.03, 0.11], [-0.2, 2.74, -0.13], [-0.05, 0.11, 2.7]]}, {"site": "O1", "mean": -2.16, "tensor": [[-2.19, -0.27, -0.45], [-0.41, -1.76, 0.31], [-0.41, 0.14, -2.54]]}, {"site": "O2", "mean": -2.16, "tensor": [[-2.46, 0.35, 0.12], [0.32, -2.13, -0.1], [0.22, 0.02, -1.89]]}, {"site": "O3", "mean": -2.18, "tensor": [[-1.89, -0.36, 0.32], [-0.33, -2.84, 0.52], [0.31, 0.43, -1.83]]}]}, "ground_state": {"method": "r²SCAN", "program": "dft", "energy_above_hull_meV_per_atom": 10, "magnetic_order": "none"}, "run_times": {"this_property": ["HSE06 single point (20 atoms, 24 k-points): 22 s on 16 vCPUs (Intel Xeon).", "HSE06 DFPT permittivity and Born charges with their ground state (20 atoms, 24 k-points, further k-points of its own for the field's response): 2.5 min on 16 vCPUs (Intel Xeon).", "Together these used 47 vCPU-minutes."]}}